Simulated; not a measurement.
{"material": "bilayer Ta₃SBr₇", "family": "bilayers of layered halides, oxides and other crystals", "design": {"layer": "Ta3SBr7"}, "joint": "bilayer Ta₃SBr₇", "method": "Two layers in vacuum, at 0 K, with their atoms and lattice relaxed in r²SCAN+rVV10 (PAW, 500 eV, and 700 eV for the lattice). They are also pressed up to 1.2 Å closer and relaxed again, and the lower minimum is kept. Stiffnesses are those between the layers' centres of mass, with each plane of atoms free to move as a whole, and that for shear is the mean of two directions. The parted layers keep the joint's lattice. Where a crystal has two unlike gaps that alternate, only one is calculated. Band gaps are found on a k-mesh, where any spin–orbit shift is r²SCAN's, and any shift to HSE06 is interpolated from a mesh that may be coarser. Energies and forces have no spin–orbit coupling or dipole correction. No other stacking, magnetic order or charge-density wave is sought.", "check_against_measurements": {"summary": "The gap was compared with those of 43 bulk crystals (Crystallography Open Database), 36 of them with halogens outermost. On the 40 that gave a value it was 0.02 Å too wide on average, and 0.11 Å off in a change between two of them, against 1.0 Å for predicting none. Only three had gaps under 2 Å, which came out about 0.16 Å too narrow, and without them the error is 0.09 Å against 0.46. All but one had at most 8 atoms in a layer's cell, as only half of the list does. The comparison leaves out hydroxides, which are unchecked, and five layers with pnictogens outermost that had been compared earlier, one of which was 1.1 Å wider than its bulk crystal. The stiffnesses were compared with 13 crystals' each, nearly all from a bulk crystal's elastic constants or vibrations, which needn't be a bilayer's. A change in the shear stiffness was off by a factor of 2.3, against 2.7 for predicting none, and one in the normal stiffness by a factor of 2.6, which is no better than predicting none. Without that same pnictogen the factors are 1.5 and 1.9. The work of separation is unchecked.", "properties": {"gap between the layers": {"bar": "met", "least_change_taken_as_resolved": "0.35 Å"}}, "failed": {"normal stiffness": "an error in a change of 0.96 in the logarithm, against a bar of 0.25 and 0.88 for predicting no change"}}, "start": "The layers began as they lie in a library's structure of the crystal, in space group 8, which a learned potential had relaxed. Their gap began at 3.20 Å. Once relaxed, they were pressed 1.2 Å closer and relaxed again, which led to the same energy, within 0.002 J/m².", "spins": "The calculation has no spin polarisation, since parallel spins didn't lower the energy of one layer, as it began, by over 5 meV a cell.", "k_mesh": [9, 9], "values": {"normal_stiffness_GPa_per_nm": 53.4, "breathing_mode_per_cm": 26.3, "breathing_mode_share_of_rigid_motion": 1.0, "shear_stiffness_GPa_per_nm": 13.0, "shear_modes_per_cm": [12.7, 13.3], "gap_between_outermost_nuclei_angstrom": 2.914, "nearest_atoms": "Br–S", "nearest_distance_angstrom": 3.58, "work_of_separation_J_per_m2": 0.257, "rigid_pull_angstrom_and_J_per_m2": [[-0.361, 0.0545], [-0.181, 0.0112], [-0.001, 0.0], [0.179, 0.0074], [0.359, 0.0247], [0.539, 0.0462], [0.719, 0.0687], [0.899, 0.0902], [1.079, 0.1099]], "one_layer_as_it_lies_in_the_joint": {"method": "HSE06 plus r²SCAN's spin–orbit shift", "band_gap_eV": 1.66}, "bilayer": {"method": "HSE06 plus r²SCAN's spin–orbit shift", "band_gap_eV": 0.66}}, "structure_before_relaxing": {"lattice_angstrom": [[7.1939, 0.0, 0.0], [-3.5969, 6.2322, 0.0], [0.0, 0.0, 25.92]], "symbols": ["Ta", "Ta", "Br", "Ta", "Br", "S", "Br", "Br", "Br", "Br", "Br", "Ta", "Ta", "Br", "Ta", "Br", "S", "Br", "Br", "Br", "Br", "Br"], "positions_angstrom": [[3.597, 4.222, 9.648], [5.041, 1.716, 9.65], [1.79, 5.666, 8.225], [2.153, 1.716, 9.65], [-1.79, 5.666, 8.225], [3.597, 2.551, 7.92], [0.0, 0.472, 11.03], [-1.801, 3.589, 11.358], [1.801, 3.589, 11.358], [0.0, 2.572, 8.242], [3.597, 0.468, 11.356], [0.0, 4.157, 16.291], [1.444, 1.651, 16.293], [-1.807, 5.601, 14.867], [5.75, 1.651, 16.293], [1.807, 5.601, 14.867], [0.0, 2.486, 14.562], [3.597, 0.407, 17.672], [1.796, 3.524, 18.0], [-1.796, 3.524, 18.0], [3.597, 2.507, 14.884], [0.0, 0.403, 17.998]], "layer": [0, 0, 0, 0, 0, 0, 0, 0, 0, 0, 0, 1, 1, 1, 1, 1, 1, 1, 1, 1, 1, 1]}, "structure": {"lattice_angstrom": [[7.0754, 0.0, 0.0], [-3.5377, 6.1293, 0.0], [0.0, 0.0, 25.92]], "symbols": ["Ta", "Ta", "Br", "Ta", "Br", "S", "Br", "Br", "Br", "Br", "Br", "Ta", "Ta", "Br", "Ta", "Br", "S", "Br", "Br", "Br", "Br", "Br"], "positions_angstrom": [[3.538, 4.15, 9.786], [4.959, 1.685, 9.791], [1.744, 5.559, 8.378], [2.116, 1.685, 9.791], [-1.744, 5.559, 8.378], [3.538, 2.505, 8.045], [0.0, 0.461, 11.193], [-1.745, 3.548, 11.495], [1.745, 3.548, 11.495], [0.0, 2.534, 8.379], [3.538, 0.44, 11.506], [0.0, 4.09, 16.159], [1.423, 1.627, 16.162], [-1.797, 5.499, 14.75], [5.652, 1.627, 16.162], [1.797, 5.499, 14.75], [0.0, 2.442, 14.42], [3.538, 0.404, 17.558], [1.792, 3.484, 17.875], [-1.792, 3.484, 17.875], [3.538, 2.478, 14.752], [0.0, 0.378, 17.876]], "layer": [0, 0, 0, 0, 0, 0, 0, 0, 0, 0, 0, 1, 1, 1, 1, 1, 1, 1, 1, 1, 1, 1]}, "run_times": ["r²SCAN+rVV10 single points, 2 runs (11 atoms): 14 to 63 s each on 16 vCPUs (AMD EPYC, Intel Xeon).", "r²SCAN+rVV10 relaxation of the lattice in the DFT code, 2 runs (22 atoms): 374 to 867 s each on 16 vCPUs (AMD EPYC).", "r²SCAN+rVV10 relaxation, 3 runs (11 to 22 atoms): 31 to 55 s each on 16 vCPUs (AMD EPYC).", "r²SCAN+rVV10 single points, 9 runs (22 atoms): 115 to 421 s each on 16 vCPUs (AMD EPYC, Intel Xeon).", "r²SCAN+rVV10 band edges, 4 runs (11 to 22 atoms): 14 to 53 s each on 16 vCPUs (AMD EPYC, Intel Xeon).", "r²SCAN spin–orbit band edges (11 atoms): 85 s on 16 vCPUs (AMD EPYC).", "HSE06 band edges, 2 runs (11 to 22 atoms): 38 to 158 s each on 16 vCPUs (AMD EPYC).", "r²SCAN spin–orbit band edges (22 atoms): 177 s on 60 vCPUs (AMD EPYC)."]}